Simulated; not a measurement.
{"formula": "TiTa2Nb5", "space_group": "I4/mmm", "property": "plasma frequency and Fermi velocity", "method": {"name": "r²SCAN", "program": "The DFT code and BoltzTraP2 26.3.1", "known_error": "In our tests on 28 metals, its plasma frequencies missed the measured ones by 13% in the median and were mostly too high, most of all in the magnets Fe and FeSn, at 1.7 and 2.6 times the measured."}, "notes": ["BoltzTraP2 interpolated the bands from 851 irreducible k-points. The sums over the Fermi surface are at 300 K, without spin–orbit coupling. The plasma frequency is Drude's, unscreened. All electrons are taken to have one mean free path λ, which isn't calculated. Correlations that make electrons heavier are left out.", "These are the figures of the magnetic order that is given, and can change much with that order."], "caution": "The crystal's structure or ground state is in some doubt; see the notes after the results.", "values": {"plasma_frequency_eV": 6.41, "rms_fermi_velocity_1e5_m_per_s": 4.31, "resistivity_times_mean_free_path_1e-16_ohm_m2": 5.58, "lowest_plasma_frequency_eV": 5.8, "highest_plasma_frequency_eV": 6.69, "resistivity_times_mean_free_path_along_best_axis_1e-16_ohm_m2": 5.04, "resistivity_times_mean_free_path_along_worst_axis_1e-16_ohm_m2": 7.1, "spin_polarisation_of_current_percent": 15}, "structure": {"cell": {"a": 4.666, "c": 13.186}, "sites": [["Ti", "2a", 0, 0, 0], ["Ta", "4e", 0, 0, 0.2476], ["Nb", "2b", 0, 0, 0.5], ["Nb", "8g", 0, 0.5, 0.1254]], "relaxed_in": "r²SCAN", "starting_structure": "a calculated one from the Alexandria database"}, "ground_state": {"method": "r²SCAN", "program": "dft", "energy_above_hull_meV_per_atom": 30, "magnetic_order": "ferromagnetic"}, "notes_on_the_results": {"notes": ["The plasma frequency is 6.69 eV in the ab plane and 5.80 along c, with a root mean square of 6.41.", "The resistivity times λ is 5.04 × 10⁻¹⁶ Ω m² in the ab plane and 7.10 along c, with a harmonic mean of 5.58.", "The mean plasma frequency is 4.87 eV for the majority spin and 4.16 eV for the minority spin, which add in squares. In these sums the two spins have 0.71 and 0.81 states per eV and atom, with root-mean-square velocities of 4.80 and 3.83 × 10⁵ m/s. With one relaxation time, the current's spin polarisation is 15%, in favour of the majority spin.", "The remaining notes are on the crystal's structure and ground state.", "DFT often gives a metal weak moments that the real one lacks, so this one's may not be real."]}, "run_times": {"this_property": ["r²SCAN single point with band energies, 8 runs (8 atoms, 800 k-points, spin-polarised): from 16 s (bands at 60 k-points) to 29 s (bands at 320 k-points) on 16 vCPUs (AMD EPYC), summing to 2.9 min.", "BoltzTraP2, band interpolation and Boltzmann transport, 4 runs (8 atoms, 20 bands): from 10 s (60 irreducible k-points) to 16 s (851 irreducible k-points) on 4 vCPUs (Intel Xeon), summing to 49 s.", "Together these used 49 vCPU-minutes."]}}